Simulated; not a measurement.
{"formula": "AgAlSeS", "space_group": "Cc", "property": "point defect", "of": {"defect": "N on S's site"}, "method": {"name": "HSE06 supercell at one k-point, with the atoms held where r²SCAN left them after a search in PBEsol, and corrected for its size", "program": "VASP 6.6.1, with our DFT code for the band gap and the permittivities, and pydefect 0.10.1 for the correction", "known_error": "Only two deep acceptors' levels were checked, which were 0.06 and 0.13 eV deeper than measured; it binds localised holes less deeply than our study in r²SCAN, by up to 2 eV in the widest gaps."}, "notes": ["Charges from +1 to −1 were calculated, in a supercell of 48 atoms whose images lie 10.7 Å apart. There, at one mean-value k-point, away from Γ, VASP relaxed nine defect structures with PBEsol, and then, with r²SCAN, the best at each charge that the defect held. A relaxation stops, often at its first step in the second functional, once it is predicted to gain under 4 meV more in the first or 8 meV in the second, and that gain is counted. One that runs out of steps may have up to 50 meV left. The size correction (after Kumagai and Oba) uses a static permittivity of 7.8 to 8.3 by axis.", "Only the nearest neighbours are listed, so longer bonds may be left out.", "The remaining notes are on the crystal's structure and ground state.", "r²SCAN puts Cu's and Ag's filled d levels too high, so such a compound's gap is typically 0.6 to 1.1 eV too narrow, and can close."], "caution": "Some of these results are doubtful; see the notes after them.", "structure": {"cell": {"a": 8.291, "b": 8.303, "c": 6.677, "beta": 127.36}, "sites": [["Ag", "4a", 0, 0.1414, 0], ["Al", "4a", 0.016, 0.3799, 0.5011], ["Se", "4a", 0.1545, 0.1399, 0.747], ["S", "4a", 0.1173, 0.4013, 0.2543]], "relaxed_in": "r²SCAN", "starting_structure": "a calculated one, made by putting other elements into a structure from the Materials Project or the Crystallography Open Database and relaxing it with the learned potential PET-OMat"}, "values": {"host_band_gap_eV": 2.68, "stable_charges": [0, -1], "further_charges_may_be_stable": true, "transition_levels": [{"charges": "0/-1", "above_valence_band_eV": 0.5, "below_conduction_band_eV": 2.18}]}, "ground_state": {"method": "r²SCAN", "program": "our DFT code", "energy_above_hull_meV_per_atom": 4, "magnetic_order": "none"}, "notes_on_the_results": {"notes": ["VASP then ran HSE06 on three of the defect's structures and on the perfect cell, with the atoms held. Those are the states that were stable in r²SCAN or might become so, and the hybrid hasn't tested any other charge. The valence-band top is the perfect cell's highest level, moved by r²SCAN's step from its k-point to the true top, and the gap of 2.7 eV is HSE06's by our DFT code.", "As the Fermi level rises through the gap, the defect's charge goes from 0 to −1. (0/−1) lies 0.50 eV above the valence-band top and 2.18 eV below the conduction-band bottom. No positive state was found to be stable in the gap (but no starting structure put a second hole into the first one's distortion).", "Counting from the valence-band top, the study from r²SCAN's energies, in the same gap, has (0/−1) at 0.70 eV. That study's energy at a charge of 0 isn't plain r²SCAN's, whose self-interaction tends to spread a carrier. The trapped hole's energy is taken from its orbital, as calculated in the same structure without that carrier.", "At a charge of −1, it has 2 Al at 1.80 Å and 2 Ag at 2.27 Å, where S had 2 Al at 2.27 Å and 2 Ag at 2.55 Å, and lies 0.3 Å off the site. At a charge of 0, with one unpaired electron and 39% of the atoms' spin on one N, it has 2 Al at 1.85 Å and 2 Ag at 2.22 to 2.25 Å, where S had 2 Al at 2.27 Å and 2 Ag at 2.55 Å, and lies 0.3 Å off the site.", "With self-interaction taken out, the study in r²SCAN traps a hole 0.70 eV from the valence-band top, at a charge of 0. Methods can differ by half an eV or more on such a carrier, even on one structure.", "HSE06 often makes so wide a gap too narrow, by a few tenths of an eV or, in the widest, by over 2 eV, so levels may lie further from one edge or both than is given, and one just inside the true gap may be missed."]}, "run_times": {"this_property": ["Our DFT code, r²SCAN single point (8 atoms, 60 k-points): 10 s on 4 vCPUs (AMD EPYC).", "Our DFT code, HSE06 single point with band energies (8 atoms, 60 k-points, bands at 3 k-points): 54 s on 16 vCPUs (AMD EPYC).", "Our DFT code, r²SCAN single point with band energies (8 atoms, 5×5×5 k-mesh, bands at 4 k-points): 14 s on 4 vCPUs (AMD EPYC).", "Our DFT code, r²SCAN DFPT Γ-point phonons, permittivity and Born charges with their ground state (8 atoms, 80 k-points, further k-points of its own for the field's response): 42 s on 16 vCPUs (AMD EPYC).", "pydefect, finite-size charge corrections, 13 runs: 2 to 4 s each on 4 vCPUs (AMD EPYC), summing to 38 s.", "Its runs, timed or not, include those on the perfect crystal, and the semilocal search for the defect's structures."]}}